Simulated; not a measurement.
{"formula": "K3ZrSe3", "space_group": "C2/m", "property": "relaxed structure and formation energy", "method": {"name": "r²SCAN+rVV10", "program": "dft"}, "notes": ["The hull is built from a list of measured and predicted phases of these elements, in the same method. Most of those were relaxed by a learned potential and then loosely by DFT, which in a few left the potential's cell as it was.", "In our tests the cohesive energies of 22 transition metals missed by 0.4 eV per atom on average, and a compound carries its elements' errors in proportion.", "A label such as K1 counts that element's sites, in the structure's order.", "The formation energy is relative to bcc K, ω-Zr (lower in r²SCAN+rVV10 than its usual form) and trigonal Se.", "Our list of phases has no other structure of this formula, so none was compared."], "caution": "Some of these results are doubtful; see the notes after them.", "structure": {"cell": {"a": 8.866, "b": 13.456, "c": 8.078, "beta": 103.05}, "sites": [["K", "4g", 0, 0.1699, 0], ["K", "4h", 0, 0.2684, 0.5], ["K", "4i", 0.3939, 0, 0.1337], ["Zr", "4i", 0.1607, 0, 0.6387], ["Se", "4i", 0.1178, 0, 0.3061], ["Se", "8j", 0.2023, 0.3449, 0.2215]], "relaxed_in": "r²SCAN+rVV10", "before_relaxation": {"source": "a guess, made by putting other elements into a known structure and scaling its cell", "space_group": "C2/m", "cell": {"a": 8.987, "b": 13.832, "c": 8.198, "beta": 104.46}, "sites": [["K", "4g", 0, 0.173, 0], ["K", "4h", 0, 0.2652, 0.5], ["K", "4i", 0.3925, 0, 0.1375], ["Zr", "4i", 0.1527, 0, 0.6372], ["Se", "4i", 0.1166, 0, 0.3203], ["Se", "8j", 0.2096, 0.3532, 0.2276]]}}, "values": {"formation_energy_eV_per_atom": -1.426, "energy_above_hull_meV_per_atom": 48, "cohesive_energy_eV_per_atom": 3.83, "band_gap_eV": 0.62, "gap_is_direct": false, "least_direct_gap_eV": 0.71, "density_g_per_cm3": 3.15, "volume_Å3_per_atom": 33.53, "magnetic_order": "none", "dimensions_of_bonding": 3, "is_polar": false, "nearest_neighbours_Å": {"Zr–Se": 2.55, "K–Se": 3.08}, "neighbours": {"K1": "6 Se (2 at 3.24, 2 at 3.36 and 2 at 3.51 Å) [KSe₆ octahedron, angles 74 to 101°]", "K2": "4 Se (2 at 3.34 and 2 at 3.42 Å) [KSe₄, with angles of 97, 98, 127 and 144°]", "K3": "5 Se (1 at 3.08, 2 at 3.39 and 2 at 3.49 Å) and 1 K at 3.17 Å", "Zr": "4 Se (2 at 2.55, 1 at 2.61 and 1 at 2.63 Å) and 1 Zr at 3.20 Å [ZrSe₄ tetrahedron, angles 105 to 113°]", "Se1": "2 Zr at 2.61 and 2.63 Å (75° apart) and 3 K (1 at 3.08 and 2 at 3.36 Å)", "Se2": "1 Zr at 2.55 Å and 6 K at 3.24 to 3.51 Å"}, "shortest_distances_of_other_pairs_Å": {"K–Zr": 3.95}, "lowest_mixture_of_other_formulas": [{"formula": "K4ZrSe4", "space_group": "P-1", "share_of_atoms": 0.643, "formation_energy_eV_per_atom": -1.508, "structure_is_by_analogy": true}, {"formula": "K2Se", "space_group": "Fm-3m", "share_of_atoms": 0.214, "formation_energy_eV_per_atom": -1.292, "structure_is_from": "the Materials Project"}, {"formula": "ZrSe", "space_group": "P-6m2", "share_of_atoms": 0.143, "formation_energy_eV_per_atom": -1.592, "structure_is_from": "the Materials Project"}], "energy_above_that_mixture_meV_per_atom": 48}, "notes_on_the_results": {"notes": ["DFT reaches this structure both by itself and after a learned potential has taken the relaxation's first steps. No distortion of lower symmetry was looked for, except any that an order of spins or orbitals brings, so the crystal may be unstable against one.", "With a gap as narrow as this crystal's, r²SCAN+rVV10 can put the wrong valley lowest, as it does in Ge.", "Through its 4 Se, Zr shares an edge with 1 Zr. That count leaves out K.", "No moments survive from a start with parallel spins.", "The band gap is indirect, from the zone-boundary point k = (0.5, 0.5, 0) to Γ. The least direct gap lies at Γ. Here k is in the reciprocal axes of the conventional cell.", "At its size, the gap in r²SCAN+rVV10 is typically 20 to 40% too narrow, by our tests, and can be under half the real one."], "on_the_method": {"known_error": "On compounds with a large volume per atom in our tests, it missed measured formation enthalpies by 0.06 eV per atom and volumes by 1.7% on average. Its competing phases and elements may have used any of our builds. Put on one zero, their energies agreed within 0.13 meV per atom in nine of ten, but about one magnetic run in fifty ended in another state."}}, "run_times": {"relaxation_and_ground_state": ["The learned potential PET-MAD, first guess at the structure, which DFT may not use (14 atoms): 17 s on 4 vCPUs (AMD EPYC).", "r²SCAN+rVV10 single point, 5 runs (14 atoms): from 11 s (3×3×3 k-mesh, spin-polarised) to 24 s (128 k-points) on 16 vCPUs (Intel Xeon), summing to 72 s.", "r²SCAN+rVV10 relaxation, 2 runs (14 atoms): 9 s (3×3×3 k-mesh, 5 steps) and 26 s (48 k-points, 7 steps) on 16 vCPUs (Intel Xeon).", "r²SCAN+rVV10 single point with band energies, 3 runs (14 atoms, 60 k-points): from 8 s (bands at 15 k-points) to 16 s (bands at 101 k-points) on 16 vCPUs (Intel Xeon), summing to 39 s.", "Together these used 40 vCPU-minutes."]}}